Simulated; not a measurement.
{"formula": "Li6IrO6", "space_group": "R-3", "property": "Mössbauer parameters", "of": {"nucleus": "193Ir"}, "method": {"name": "r²SCAN", "program": "dft", "known_error": "These runs use the DFT code's usual PAW data, as the ground state did."}, "notes": ["The hyperfine field rests on the calculated magnetic order, leaves out its orbital and dipolar parts, which can be as large, and isn't given as a value. It has hardly been tested at this nucleus, and may be several times off.", "Spin–orbit coupling is left out, which can move the gradients at and beside Ir. In our tests it moved some heavy elements' by next to nothing, and Bi's in Bi₂Se₃ by over half.", "The gradients are those of the magnetic state, whose order, uneven filling of the orbitals or slight distortion can give a site a gradient or an asymmetry that the structure's symmetry forbids.", "The gradient at Ir depends on how its open d shell is filled, which spin–orbit coupling, left out here, can change. In our tests on four salts of Fe with nearly degenerate d orbitals, the splittings were mostly 1.6 to 3 times too large.", "The remaining notes are on the crystal's structure and ground state.", "With spin–orbit coupling a gap in r²SCAN is usually too narrow, so it needn't be nearer the real one than the gap without.", "The magnetic orders were compared without spin–orbit coupling, which is strong on Ir, and can change which is lowest.", "r²SCAN can choose the wrong magnetic order, or give one to a crystal that really has none."], "caution": "The crystal's structure or ground state is in some doubt; see the notes after the results.", "values": {"sites": {"Ir": {"isomer_shift_mm_per_s": 0.97, "quadrupole_splitting_mm_per_s": 0.09, "Vzz_1e21_V_per_m2": 0.59, "asymmetry": 0, "Vzz_axis": "along c", "contact_hyperfine_field_T": null}}}, "structure": {"cell": {"a": 7.778, "c": 6.895}, "sites": [["Li", "18f", 0.0383, 0.2639, 0.6771], ["Ir", "3a", 0, 0, 0], ["O", "18f", 0.0554, 0.2243, 0.1642]], "relaxed_in": "r²SCAN", "starting_structure": "a guess, made by putting other elements into another crystal's structure, and relaxing or resizing it with learned potentials"}, "ground_state": {"method": "r²SCAN", "program": "dft", "energy_above_hull_meV_per_atom": 0, "magnetic_order": "antiferromagnetic"}, "notes_on_the_results": {"notes": ["The parameters are for atoms at rest. Velocities are for the γ ray of 73 keV. The splitting has the sign of eQVzz, for the ground level's tabulated quadrupole moment Q of +751 mb (Stone, IAEA, INDC(NDS)-0833, 2021).", "At Ir the calculation gives a contact hyperfine field of size 91.4 T.", "By Löwdin's projections in the DFT code, Ir's d orbitals hold 6.57 electrons, and dxy + dx²−y² − (dxz + dyz)/2 − dz² is +0.04, with z along the axis of Vzz. These counts move charge from anions to cations, so they compare only between sites with like neighbours, and to about 0.03 electron. A positive imbalance makes Vzz more positive, but uneven p orbitals, which aren't counted, often outweigh it.", "The isomer shift is against Ir metal, from the density at the nucleus by a straight line that is fitted to the measured shifts of 7 sites. So few sites make the known error itself unsure, and five of them are complex ions, which we calculated in salts of our own choice.", "The remaining notes are on the crystal's structure and ground state.", "Without a U, the gap in r²SCAN of a compound with moments on an open d shell can be several times too narrow."]}, "run_times": {"this_property": ["r²SCAN single point with electric field gradients (26 atoms, 162 k-points, spin-polarised): 80 s on 4 vCPUs (Intel Xeon).", "r²SCAN single point (26 atoms, 162 k-points, spin-polarised): 18 s on 16 vCPUs (Intel Xeon).", "Together these used 10 vCPU-minutes."]}}